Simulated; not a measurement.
{"formula": "Fe2HfGe", "space_group": "Fm-3m", "property": "a calculation that gave no result", "of": {"calculation": "the phonons' Boltzmann equation", "settings": {"functional": "r2SCAN", "temperature": 300, "grain": 100}}, "method": {"name": "the phonons' Boltzmann equation, for the crystal as relaxed in r²SCAN", "program": "dft"}, "notes": ["The remaining notes are on the crystal's structure and ground state.", "r²SCAN puts the magnetic metals Cr, Fe and Co too low in energy beside many of their compounds, so one that has been made can seem unstable, most of all where that element is among its competing phases.", "In an intermetallic compound, boride, carbide or silicide of a transition metal, the gap in r²SCAN can be too wide as well as too narrow.", "r²SCAN can choose the wrong magnetic order, or give one to a crystal that really has none."], "structure": {"cell": {"a": 5.938}, "sites": [["Fe", "8c", 0.25, 0.25, 0.25], ["Hf", "4a", 0, 0, 0], ["Ge", "4b", 0.5, 0.5, 0.5]], "relaxed_in": "r²SCAN", "starting_structure": "a calculated one from the Alexandria database"}, "ground_state": {"method": "r²SCAN", "program": "dft", "energy_above_hull_meV_per_atom": 275, "magnetic_order": "antiferromagnetic"}, "notes_on_the_results": {"notes": ["The conductivity isn't settled, since in 2 of the first 2 pairs of displaced supercells the electrons settled with other magnetic moments than the crystal's at rest."]}, "run_times": {"this_calculation": ["Drawing of randomly displaced supercells: 1 s on 4 vCPUs (AMD EPYC).", "r²SCAN single point, 4 runs (32 atoms, spin-polarised): from 26 s to 59 s (both of those: 18 k-points) on 16 vCPUs, summing to 2.7 min.", "Together these used 43 vCPU-minutes."]}}